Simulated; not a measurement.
{"formula": "Cs2NaPuCl6", "space_group": "I4/m", "property": "electric field gradients and quadrupole couplings", "method": {"name": "r²SCAN+U (U = 1 eV on Pu)", "program": "dft", "known_error": "In our tests on 74 crystals, none a known magnet or with a U, 83 quadrupole couplings lay typically 10% from the measured ones, but small ones can be far off, and in four salts with nearly degenerate d orbitals Fe's Mössbauer splittings were mostly 1.6 to 3 times too large."}, "notes": ["The gradients are for atoms at rest. Vzz is the tensor's principal value of largest size. A coupling is the size of eQVzz/h, for the isotope's tabulated quadrupole moment Q (Stone, IAEA, INDC(NDS)-0833, 2021). A site's number counts its element's sites in the structure's order.", "Spin–orbit coupling is left out, which can move the gradients at and beside Pu. In our tests it moved some heavy elements' by next to nothing, and Bi's in Bi₂Se₃ by over half.", "The gradients are those of the magnetic state, whose order, uneven filling of the orbitals or slight distortion can give a site a gradient or an asymmetry that the structure's symmetry forbids. Where it makes a site's atoms differ, the largest is given. An NQR line leaves out the hyperfine field of that order, which would split it.", "The remaining notes are on the crystal's structure and ground state.", "With spin–orbit coupling a gap in r²SCAN+U is usually too narrow, so it needn't be nearer the real one than the gap without.", "r²SCAN+U can choose the wrong magnetic order, or give one to a crystal that really has none."], "caution": "The crystal's structure or ground state is in some doubt; see the notes after the results.", "structure": {"cell": {"a": 7.676, "c": 10.988}, "sites": [["Cs", "4d", 0, 0.5, 0.25], ["Na", "2a", 0, 0, 0], ["Pu", "2b", 0, 0, 0.5], ["Cl", "4e", 0, 0, 0.2513], ["Cl", "8h", 0.2259, 0.2779, 0]], "relaxed_in": "r²SCAN+U (U = 1 eV on Pu)", "starting_structure": "a calculated one from the Open Quantum Materials Database"}, "values": {"sites": {"Cs": {"Vzz_1e21_V_per_m2": -1.1, "asymmetry": 0.0, "isotope": "133Cs", "quadrupole_coupling_size_MHz": 0.091, "highest_NQR_line_MHz": 0.02}, "Na": {"Vzz_1e21_V_per_m2": -0.005, "asymmetry": 0.0, "isotope": "23Na", "quadrupole_coupling_size_MHz": 0.013, "highest_NQR_line_MHz": 0.007}, "Pu": {"Vzz_1e21_V_per_m2": null}, "Cl1": {"Vzz_1e21_V_per_m2": 2.23, "asymmetry": 0.0, "Vzz_axis": "along c (along its bonds to Na and Pu)", "isotope": "35Cl", "quadrupole_coupling_size_MHz": 4.41, "highest_NQR_line_MHz": 2.2}, "Cl2": {"Vzz_1e21_V_per_m2": 3.47, "asymmetry": 0.01, "Vzz_axis": "at right angles to c (along its bonds to Na and Pu)", "isotope": "35Cl", "quadrupole_coupling_size_MHz": 6.85, "highest_NQR_line_MHz": 3.42}}}, "ground_state": {"method": "r²SCAN+U", "program": "dft", "energy_above_hull_meV_per_atom": 0, "magnetic_order": "ferromagnetic", "kind_of_order_is_decided_in_this_method": false}, "notes_on_the_results": {"notes": ["In 10²¹ V/m², Vzz comes out as +5.16 (asymmetry 0.00) at Pu. That isn't given as a value, since the f shell may be partly filled, and this calculation can't be relied on for which of its orbitals are filled.", "By Löwdin's projections, Cl1's p orbital along the axis of Vzz holds 1.82 electrons, and the two across it 1.84 each on average; Cl2's p orbital along the axis of Vzz holds 1.79 electrons, and the two across it 1.85 each on average. These counts move charge from anions to cations, so they compare only between sites with like neighbours, and to about 0.03 electron. In our tests an imbalance of under 0.2 electron followed the gradient poorly.", "The remaining notes are on the crystal's structure and ground state.", "The ground state's moments on plutonium are the spins alone, without the orbital moments that spin–orbit coupling brings. The real moments on plutonium, and their order, may be quite different, or they may vanish.", "The magnetic order is undecided, since the lowest states are too close to rank with confidence. The spins lie 7.7 Å or more apart and hardly couple, so they would be paramagnetic at all but the lowest temperatures.", "The electrons with a U may settle in several states, and this is the lowest that a search found in this cell."]}, "run_times": {"this_property": ["r²SCAN+U single point with electric field gradients (10 atoms, 128 k-points, spin-polarised): 80 s on 4 vCPUs (Intel Xeon).", "r²SCAN+U single point (10 atoms, 128 k-points, spin-polarised): 82 s on 4 vCPUs (Intel Xeon).", "Together these used 11 vCPU-minutes."]}}